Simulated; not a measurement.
{"formula": "C12H16CaK2N12O16", "space_group": "C2/m", "property": "point defect", "of": {"defect": "O vacancy", "site": ["O", "4h", 0, 0.3894, 0.5]}, "method": {"name": "r²SCAN+rVV10 supercell at one k-point, searched from several starting structures in PBEsol, corrected for its size, and set against HSE06's band edges", "program": "VASP 6.6.1, with our DFT code for the band edges and the permittivity, and pydefect 0.10.1 for the correction", "known_error": "Seven anion vacancies' levels were 0.6 eV from measured ones on average; formation energies were 0.5 eV off for Schottky and Frenkel pairs, nearly all in halides, and a like calculation of neutral oxygen vacancies was 0.8 eV off."}, "notes": ["The remaining notes are on the crystal's structure and ground state.", "The gap in r²SCAN+rVV10 is typically 20 to 30% too narrow, by our tests."], "caution": "Some of these results are doubtful; see the notes after them.", "structure": {"cell": {"a": 10.487, "b": 16.267, "c": 6.841, "beta": 97.97}, "sites": [["K", "4i", 0.3602, 0, 0.2213], ["Ca", "2a", 0, 0, 0], ["C", "4g", 0, 0.3208, 0], ["C", "4h", 0, 0.3141, 0.5], ["C", "8j", 0.1024, 0.1832, 0.5909], ["C", "8j", 0.1032, 0.1901, 0.0906], ["O", "4g", 0, 0.3962, 0], ["O", "4h", 0, 0.3894, 0.5], ["O", "4i", 0.1058, 0, 0.3318], ["O", "4i", 0.1923, 0, 0.8579], ["O", "8j", 0.1997, 0.1476, 0.676], ["O", "8j", 0.1999, 0.1538, 0.1748], ["N", "4g", 0, 0.1489, 0], ["N", "4h", 0, 0.1414, 0.5], ["N", "8j", 0.1009, 0.2681, 0.59], ["N", "8j", 0.1005, 0.2751, 0.0911], ["H", "8j", 0.0753, 0.0482, 0.398], ["H", "8j", 0.1787, 0.2986, 0.6681], ["H", "8j", 0.1776, 0.306, 0.1687], ["H", "8j", 0.2018, 0.0487, 0.7766]], "relaxed_in": "r²SCAN+rVV10", "starting_structure": "a measured one from the Crystallography Open Database"}, "values": {"host_band_gap_eV": 6.2, "stable_charges": [2, 1, 0, -1], "further_charges_may_be_stable": true, "transition_levels": [{"charges": "+2/+1", "above_valence_band_eV": 1.16, "below_conduction_band_eV": 5.04}, {"charges": "+1/0", "above_valence_band_eV": 1.48, "below_conduction_band_eV": 4.72}, {"charges": "0/-1", "above_valence_band_eV": 5.6, "below_conduction_band_eV": 0.6}], "formation_energy_with_fermi_level_at_valence_band_top_eV": {"+2": -0.61, "+1": 0.55, "0": 2.03, "-1": 7.62}, "formation_energy_with_fermi_level_in_mid_gap_eV": 2.03, "growth_for_these_energies": {"chemical_potentials_from_elements_at_0_K_eV": {"O": -2.25}, "in_equilibrium_with": ["elemental C", "solid C₃H₃O₃N₃ from the Materials Project", "solid NH₄CH₂O₂N from the Materials Project", "solid KC₃H₂O₃N₃·H₂O", "solid K₂C₃O₃N₃H"]}, "unpaired_electrons": {"+2": 0, "+1": 1, "0": 0, "-1": 1}, "capture_of_a_carrier": {"charge_before": 1, "captures": "electron", "zero_phonon_line_eV": 4.72, "relaxation_energy_eV": 2.72, "mean_phonon_energy_meV": 111, "huang_rhys_factor": 24.6, "classical_barrier_to_nonradiative_capture_eV": 0.37, "emission_peak_if_radiative_eV": 2.0, "emission_width_at_300_K_eV": 1.31}}, "ground_state": {"method": "r²SCAN+rVV10", "program": "our DFT code", "energy_above_hull_meV_per_atom": 6, "magnetic_order": "none"}, "notes_on_the_results": {"notes": ["Charges from +2 to −2 were calculated, in a supercell of 118 atoms whose images lie 10.5 Å apart. There, at one mean-value k-point, away from Γ, VASP relaxed ten defect structures with PBEsol, and then, with r²SCAN+rVV10, the best at each charge that the defect held. A relaxation stops, often at its first step in the second functional, once it is predicted to gain under 4 meV more in the first or 8 meV in the second, and that gain is counted. One that runs out of steps may have up to 50 meV left. The size correction (after Kumagai and Oba) uses a static permittivity of 4.0 to 9.0 by axis. Of the six sites that O has, only three were calculated.", "Aligned by the mean electrostatic potential, HSE06's valence-band top lies 0.70 eV below r²SCAN+rVV10's, and its conduction-band bottom 0.47 eV above r²SCAN+rVV10's, whose gap is 5.03 eV with the supercell's settings. Unless it is said below, a deep level stays put while those edges move, so its depth changes by that edge's shift.", "At a charge of +2, its nearest C (at first 1.22 Å away) moves about 0.4 Å outwards. At a charge of +1, with one unpaired electron and 68% of the atoms' spin on one C, its nearest C (at first 1.22 Å away) moves about 0.2 Å outwards. At a charge of 0, its nearest C (at first 1.22 Å away) moves about 0.05 Å inwards. At a charge of −1, with one unpaired electron and 55% of the atoms' spin on one C, its nearest C (at first 1.22 Å away) moves about 0.1 Å inwards.", "By these energies the crystal can't form from H₂, N₂ and O₂ at 1000 K and 1 bar (−0.71 eV for H, −1.03 eV for N and −1.10 eV for O), so, of the growths that its competing phases allow, the one that needs the least of those gases is taken, whether or not it is the best. These energies put the crystal 4 meV per atom above its competing phases of other formulas, which is within the functional's error, so it is taken as level with them, which narrows the chemical potentials' range or fixes them.", "At a charge of +1 the defect can capture an electron from the conduction-band bottom, which frees 4.72 eV. The atoms then move, by 3.8 amu^½ Å in mass-weighted distance, and give 2.72 eV to phonons, so the emission peaks at 2.00 eV. Of that relaxation, 0.39 eV is the correction for the cell's size, mostly for the ions' polarisation beyond it. The motion and its forces are only those within the cell. By the forces that set off that motion, the phonons' mean energy is 111 meV, and so the Huang–Rhys factor is 25. That makes the band 1.29 eV wide at half its height in the cold, and 1.31 eV at 300 K. The two states' parabolas cross 0.37 eV up, which is the classical barrier to capture without light. Any error in HSE06's gap passes into these energies. Stiff modes rule the phonons' mean energy, so the Huang–Rhys factor is a lower bound. The electron is taken from its band's edge, though by this method it first traps itself in this crystal, by 0.90 eV, which would lower the zero-phonon line by as much. In our tests in GaN, this method's emission peaks were 0.15 to 0.9 eV too low.", "It didn't settle on every site, so a lower one may have been missed.", "With the Fermi level at the conduction-band bottom, N on O's site and a distant vacancy of N together cost 2.6 eV less, so there this vacancy may turn into such a pair.", "With the Fermi level less than 0.30 eV above the valence-band top its energy is below zero, so it would form until it had pushed the Fermi level back.", "By this method, the last electron at a charge of −1 is bound hardly more deeply, if at all, than one that traps itself in the perfect crystal, which gains 0.90 eV with its self-interaction avoided. So it may belong or pass to the host, and that charge may not be stable. HSE06 often makes so wide a gap too narrow, by a few tenths of an eV or, in the widest, by over 2 eV, so levels may lie further from one edge or both than is given, and one just inside the true gap may be missed. The edges' error also passes into the formation energies of charged states, and of those with a shallow or localised carrier."]}, "run_times": {"this_property": ["Our DFT code, r²SCAN single point, 2 runs (59 atoms): 14 s (24 k-points) and 21 s (80 k-points) on 16 vCPUs (AMD EPYC).", "Our DFT code, r²SCAN single point with band energies, 3 runs (59 atoms): from 17 s (24 k-points, bands at 32 k-points) to 23 s (36 k-points, bands at 4 k-points) on 16 vCPUs, summing to 62 s.", "Our DFT code, HSE06 single point with band energies (59 atoms, 12 k-points, bands at 3 k-points): 5.1 min on 16 vCPUs (Intel Xeon).", "Our DFT code, r²SCAN DFPT Γ-point phonons, permittivity and Born charges with their ground state (59 atoms, 24 k-points, further k-points of its own for the field's response): 4.2 min on 16 vCPUs (Intel Xeon).", "pydefect, finite-size charge corrections, 11 runs: 2 to 3 s each on 4 vCPUs, summing to 24 s.", "Its runs, timed or not, include those on the perfect crystal, and any on an element, but not those behind its hull of competing phases."]}}